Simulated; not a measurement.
{"formula": "AgMg2InS4", "space_group": "Cm", "property": "infrared spectrum", "method": {"name": "r²SCAN, from the harmonic vibrations at Γ and the Born charges", "program": "dft", "known_error": "In our tests of r²SCAN on 200 measured infrared and Raman lines of 41 crystals, half of the frequencies were within 1.6% and nine in ten within 7%, soft ones worst, but no intensity was compared with a measurement."}, "notes": ["By symmetry, the optical modes are 14A′ + 7A″, seen in both Raman and infrared spectra.", "Only a few kinds of bond are examined in naming a mode's motion, so it may also stretch others.", "The lines are at their harmonic, transverse frequencies. Stability away from Γ wasn't calculated. Intensities are areas, averaged over directions and for a mole of the formula as it's written. A relative one has the largest as 100. Brackets give the direction of the field that is absorbed. Only the main shares of the kinetic energy are given.", "The remaining notes are on the crystal's structure and ground state.", "r²SCAN puts Cu's and Ag's filled d levels too high, so such a compound's gap is typically 0.6 to 1.1 eV too narrow, and can close."], "values": {"infrared_active_lines": 21, "strongest_line_cm-1": 283, "its_intensity_km_per_mol": 431, "total_intensity_km_per_mol": 2565, "highest_polar_longitudinal_frequency_cm-1": 407, "lines": [{"frequency_cm-1": 30, "symmetry": "A″ (∥ b)", "relative_intensity": 0, "raman_active": true, "kinetic_energy": "Ag 58%, S 21%"}, {"frequency_cm-1": 49, "symmetry": "A′ (⊥ b)", "relative_intensity": 1, "raman_active": true, "kinetic_energy": "Ag 54%, In 22%, S 16%"}, {"frequency_cm-1": 64, "symmetry": "A′ (⊥ b)", "relative_intensity": 1, "raman_active": true, "kinetic_energy": "Ag 49%, S 22%, In 17%"}, {"frequency_cm-1": 67, "symmetry": "A′ (⊥ b)", "relative_intensity": 0, "raman_active": true, "kinetic_energy": "S 38%, In 31%, Mg 28%"}, {"frequency_cm-1": 73, "symmetry": "A″ (∥ b)", "relative_intensity": 0, "raman_active": true, "kinetic_energy": "In 42%, S 34%, Mg 23%"}, {"frequency_cm-1": 109, "symmetry": "A″ (∥ b)", "relative_intensity": 0, "raman_active": true, "kinetic_energy": "S 52%, Mg 48%"}, {"frequency_cm-1": 148, "symmetry": "A′ (⊥ b)", "relative_intensity": 6, "raman_active": true, "kinetic_energy": "S 51%, Mg 28%"}, {"frequency_cm-1": 170, "symmetry": "A′ (⊥ b)", "relative_intensity": 15, "raman_active": true, "kinetic_energy": "S 42%, Ag 24%, Mg 21%"}, {"frequency_cm-1": 200, "symmetry": "A″ (∥ b)", "relative_intensity": 29, "raman_active": true, "kinetic_energy": "S 84%"}, {"frequency_cm-1": 249, "symmetry": "A′ (⊥ b)", "relative_intensity": 12, "raman_active": true, "kinetic_energy": "S 67%, Mg 21%"}, {"frequency_cm-1": 263, "symmetry": "A′ (⊥ b)", "relative_intensity": 22, "raman_active": true, "kinetic_energy": "S 76%"}, {"frequency_cm-1": 276, "symmetry": "A″ (∥ b)", "relative_intensity": 66, "raman_active": true, "kinetic_energy": "S 84%, In 15%", "motion": "stretches In–S"}, {"frequency_cm-1": 279, "symmetry": "A′ (⊥ b)", "relative_intensity": 14, "raman_active": true, "kinetic_energy": "S 88%"}, {"frequency_cm-1": 283, "symmetry": "A′ (⊥ b)", "relative_intensity": 100, "raman_active": true, "kinetic_energy": "S 70%, Mg 25%", "motion": "stretches In–S and Mg–S"}, {"frequency_cm-1": 295, "symmetry": "A′ (⊥ b)", "relative_intensity": 30, "raman_active": true, "kinetic_energy": "S 63%, Mg 34%", "motion": "stretches Mg–S"}, {"frequency_cm-1": 295, "symmetry": "A″ (∥ b)", "relative_intensity": 39, "raman_active": true, "kinetic_energy": "Mg 50%, S 50%", "motion": "stretches Mg–S"}, {"frequency_cm-1": 322, "symmetry": "A′ (⊥ b)", "relative_intensity": 23, "raman_active": true, "kinetic_energy": "S 54%, Mg 37%", "motion": "stretches Mg–S and In–S"}, {"frequency_cm-1": 332, "symmetry": "A′ (⊥ b)", "relative_intensity": 37, "raman_active": true, "kinetic_energy": "S 51%, Mg 43%", "motion": "stretches Mg–S and In–S"}, {"frequency_cm-1": 342, "symmetry": "A′ (⊥ b)", "relative_intensity": 64, "raman_active": true, "kinetic_energy": "S 54%, Mg 45%", "motion": "stretches Mg–S"}, {"frequency_cm-1": 358, "symmetry": "A′ (⊥ b)", "relative_intensity": 71, "raman_active": true, "kinetic_energy": "Mg 57%, S 43%", "motion": "stretches Mg–S"}, {"frequency_cm-1": 379, "symmetry": "A″ (∥ b)", "relative_intensity": 63, "raman_active": true, "kinetic_energy": "Mg 56%, S 44%", "motion": "stretches Mg–S"}]}, "structure": {"cell": {"a": 14.794, "b": 4.067, "c": 7.064, "beta": 117.36}, "sites": [["Ag", "2a", 0, 0, 0], ["Mg", "2a", 0.2298, 0, 0.5718], ["Mg", "2a", 0.7373, 0, 0.086], ["In", "2a", 0.4774, 0, 0.513], ["S", "2a", 0.1899, 0, 0.1998], ["S", "2a", 0.4143, 0, 0.7735], ["S", "2a", 0.6698, 0, 0.6888], ["S", "2a", 0.9283, 0, 0.2777]], "relaxed_in": "r²SCAN", "starting_structure": "a calculated one, made by putting other elements into a structure from the Materials Project or the Crystallography Open Database and relaxing it with the learned potential PET-OMat"}, "ground_state": {"method": "r²SCAN", "program": "dft", "energy_above_hull_meV_per_atom": 37, "magnetic_order": "none"}, "notes_on_the_results": {"notes": ["The Born charges, as means over directions and each element's atoms, are 0.99 for Ag, 1.96 for Mg, 2.81 for In and −1.93 for S. A line's dipole needn't follow from the mean Born charges, since their principal values run from −2.65 to −1.42 for S."]}, "run_times": {"this_property": ["r²SCAN DFPT Γ-point phonons, permittivity and Born charges with their ground state (8 atoms, 135 k-points, 525-point k-mesh for the density and further k-points of its own for the field's response): 87 s on 16 vCPUs (AMD EPYC)."]}}